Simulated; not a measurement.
{"formula": "CoMnAsO6", "space_group": "C2/c", "property": "orbital make-up of the electronic states", "method": {"name": "r²SCAN+U (U = 2.3 eV on Co and 1.7 eV on Mn), with Löwdin's projections of the states", "program": "our DFT code", "known_error": "In our tests on eleven compounds of Cr to Ni, VASP's U, which acts on other orbitals than our DFT code's, gave the d states 1 to 9 points more of the valence edge, in one made the lowest empty state another band's, and moved the d states' centre up by up to 0.4 eV and the anion's p down by up to 0.6 in the five where those were compared, while another choice of orbitals often changes a share by 10 to 60% of itself."}, "notes": ["Our DFT code projects the states on free atoms' orbitals, made orthogonal by Löwdin's method, and our own script averages over energy, so counts and shares are approximate.", "A shell's centre is the mean energy of the middle 80% of its filled states, over all its element's atoms, and its marks are the means around their 10% and 90% points. Its count includes its share of the bonds, so a formally empty shell has one too.", "What a shell has below the lowest energy that is counted, as in the 2s bands of N, O and F, is left out, so its count can be short.", "Energies are from the valence-band top, and states are counted down to −12 eV, or −17 for As 4s. A shell may have gaps between its marks, so its centre is a mean and needn't be a level. Weight in a distant band can pull a mark far out, and the centre too.", "The U lowers the filled states of the shell that it acts on and raises the empty ones, so these figures depend on its size.", "The shares of the highest filled and the lowest empty state are means over any states that are degenerate with them. Those within 0.3 eV can differ, since a flatter band nearby can outweigh that state.", "The rest of the states lies in shells that aren't named, such as most elements' outer s, or in no orbital, as between the atoms. Most metals' empty p shells aren't projected on, so their neighbours' counts and shares take in part of that weight.", "The remaining notes are on the crystal's structure and ground state.", "The crystal's structure is within 0.1 Å of space group P-31c.", "In our tests on oxides, the gap in r²SCAN with a U missed measured ones by 0.5 eV on average, and was about as often too wide as too narrow.", "r²SCAN+U can choose the wrong magnetic order, or give one to a crystal that really has none.", "With a U, an order of the d orbitals can distort a crystal far more than it really does."], "caution": "The crystal's structure or ground state is in some doubt; see the notes after the results.", "structure": {"cell": {"a": 4.759, "b": 8.341, "c": 8.634, "beta": 90.55}, "sites": [["Co", "4a", 0, 0, 0], ["Mn", "4e", 0, 0.3359, 0.25], ["As", "4e", 0, 0.6687, 0.25], ["O", "8f", 0.1525, 0.494, 0.8672], ["O", "8f", 0.171, 0.1767, 0.8669], ["O", "8f", 0.1829, 0.1746, 0.3659]], "relaxed_in": "r²SCAN+U (U = 2.3 eV on Co and 1.7 eV on Mn)", "starting_structure": "a calculated one from the Alexandria database"}, "values": {"filled_shells": {"Co 3d": {"electrons_per_atom": 6.8, "centre_eV": -4.85, "lower_mark_eV": -7.0, "upper_mark_eV": -1.4}, "Mn 3d": {"electrons_per_atom": 4.8, "centre_eV": -3.91, "lower_mark_eV": -6.3, "upper_mark_eV": -1.3}, "As 4s": {"electrons_per_atom": 0.6, "centre_eV": -9.52, "lower_mark_eV": -9.9, "upper_mark_eV": -6.1}, "As 4p": {"electrons_per_atom": 1.1, "centre_eV": -5.79, "lower_mark_eV": -7.2, "upper_mark_eV": -3.2}, "O 2p": {"electrons_per_atom": 5.0, "centre_eV": -3.08, "lower_mark_eV": -6.6, "upper_mark_eV": -0.6}}, "shares_within_0.3_eV_of_the_valence_band_top_percent": {"O 2p": 86, "Mn 3d": 6, "Co 3d": 6, "the rest": 1}, "shares_within_0.3_eV_of_the_conduction_band_bottom_percent": {"Co 3d": 70, "O 2p": 26, "Mn 3d": 3, "the rest": 1}, "shares_of_the_highest_filled_state_percent": {"O 2p": 92, "Mn 3d": 6, "Co 3d": 2, "the rest": 1}, "shares_of_the_lowest_empty_state_percent": {"Co 3d": 79, "O 2p": 16, "Mn 3d": 3, "the rest": 2}}, "ground_state": {"method": "r²SCAN+U", "program": "our DFT code", "energy_above_hull_meV_per_atom": 52, "magnetic_order": "antiferromagnetic", "kind_of_order_is_decided_in_this_method": false}, "notes_on_the_results": {"notes": ["The remaining notes are on the crystal's structure and ground state.", "The crystal's relaxation began in space group P-31c with 18 atoms in the primitive cell, and didn't keep that symmetry.", "The electrons with a U may settle in several states, and this is the lowest that a search found in this cell."]}, "run_times": {"this_property": ["Our DFT code, r²SCAN+U single point with density of states (36 atoms, 96 k-points, 588-point k-mesh for the density of states, spin-polarised): 6.6 min on 16 vCPUs (AMD EPYC)."]}}